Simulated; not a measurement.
{"formula": "CaAg2Sn2", "space_group": "I4/mmm", "property": "Mössbauer parameters", "of": {"nucleus": "119Sn"}, "method": {"name": "r²SCAN", "program": "dft", "known_error": "In our tests its isomer shifts missed 27 measured ones by 0.12 mm/s on average, and its splittings were typically a quarter off, and too large for tin(II)."}, "notes": ["The parameters are for atoms at rest. Velocities are for the γ ray of 23.87 keV. The splitting has the sign of eQVzz, for the excited level's tabulated quadrupole moment Q of −132 mb (Stone, IAEA, INDC(NDS)-0833, 2021).", "The isomer shift is against CaSnO₃ or SnO₂, from the density at the nucleus by a straight line that is fitted to the measured shifts of 27 sites. How well it ranks similar crystals hasn't been tested.", "Spin–orbit coupling is left out, which can move the gradients at and beside Sn. In our tests it moved some heavy elements' by next to nothing, and Bi's in Bi₂Se₃ by over half.", "The remaining notes are on the crystal's structure and ground state.", "r²SCAN puts grey tin, the reference for Sn, about 0.1 eV per atom too far below white tin, the metal (against the real difference in Mehl et al., arXiv:2010.07168). So a metal's formation energy can be about 0.1 eV too high for each Sn atom, as our fit to measured intermetallics also finds, with a wide scatter. That changes its energy above the hull only where elemental Sn is a competing phase."], "caution": "The crystal's structure or ground state is in some doubt; see the notes after the results.", "values": {"sites": {"Sn": {"isomer_shift_mm_per_s": 1.88, "quadrupole_splitting_mm_per_s": -0.34, "Vzz_1e21_V_per_m2": 4.1, "asymmetry": 0, "Vzz_axis": "along c (towards a neighbouring Sn)"}}}, "structure": {"cell": {"a": 4.535, "c": 11.911}, "sites": [["Ca", "2a", 0, 0, 0], ["Ag", "4d", 0, 0.5, 0.25], ["Sn", "4e", 0, 0, 0.3839]], "relaxed_in": "r²SCAN", "starting_structure": "a calculated one from the Alexandria database"}, "ground_state": {"method": "r²SCAN", "program": "dft", "energy_above_hull_meV_per_atom": 40, "magnetic_order": "none"}, "notes_on_the_results": {"notes": ["By Löwdin's projections, Sn's valence shell holds 1.49 s and 3.26 p electrons, of which the p orbital along the axis of Vzz holds 0.96 electrons, and the two across it 1.15 each on average. These counts move charge from anions to cations, so they compare only between sites with like neighbours, and to about 0.03 electron. In our tests an imbalance of under 0.2 electron followed the gradient poorly. In a few test crystals an s electron was worth about +3.6 mm/s of shift, and a p electron −0.4.", "The remaining notes are on the crystal's structure and ground state.", "Learned potentials relaxed some other structures of this formula and put them higher, and DFT didn't calculate them, so one may still be lower."]}, "run_times": {"this_property": ["r²SCAN single point with electric field gradients (5 atoms, 3,888 k-points): 12 s on 16 vCPUs (AMD EPYC).", "r²SCAN single point with electric field gradients (5 atoms, 1,600 k-points): 18 s on 4 vCPUs (AMD EPYC).", "r²SCAN single point (5 atoms, 864 k-points): 16 s on 4 vCPUs (AMD EPYC).", "Together these used 5.5 vCPU-minutes."]}}